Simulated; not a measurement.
{"formula": "Ca6BiO8", "space_group": "Fm-3m", "property": "a calculation that gave no result", "of": {"calculation": "magnetocrystalline anisotropy", "settings": {"functional": "r2SCAN", "self-consistent": false}}, "method": {"name": "magnetocrystalline anisotropy, for the crystal as relaxed in r²SCAN", "program": "dft"}, "notes": ["The remaining notes are on the crystal's structure and ground state.", "Without a U, r²SCAN can turn an insulating oxide or halide with moments into a metal.", "r²SCAN can give a metal moments that are too large, or that the real one lacks, and can choose the wrong order."], "caution": "The crystal's structure or ground state is in some doubt; see the notes after the results.", "structure": {"cell": {"a": 9.632}, "sites": [["Ca", "24d", 0, 0.25, 0.25], ["Bi", "4a", 0, 0, 0], ["O", "8c", 0.25, 0.25, 0.25], ["O", "24e", 0.2325, 0, 0]], "relaxed_in": "r²SCAN", "starting_structure": "a calculated one from the Alexandria database"}, "ground_state": {"method": "r²SCAN", "program": "dft", "energy_above_hull_meV_per_atom": 51, "magnetic_order": "ferromagnetic", "kind_of_order_is_decided_in_this_method": false}, "notes_on_the_results": {"notes": ["No orbital moments are given, since the spins' response to spin–orbit coupling could not be solved. By its cubic symmetry the crystal has no anisotropy of second order.", "The remaining notes are on the crystal's structure and ground state.", "The magnetic order is undecided, since no order with opposed spins was tried.", "The ground state's Fermi level lies about 1.1 eV above a gap of about 1.3 eV, with 1 electron between them for every 15 atoms, and about 0.4 eV below a gap of about 2.3 eV, with 1 hole between them for every 15 atoms.", "By the formula's charges, its Bi has a partly filled s shell, so in the real crystal those ions may split into two valences, and have no moments. In our tests the lowest forms of BaBiO₃, SrBiO₃ and BiO₂ had two Bi sites and no moments."]}, "run_times": {"this_calculation": ["r²SCAN single point with force-theorem magnetic anisotropy, stopped by an error (15 atoms, 6×6×6 k-mesh, spin-polarised): 21 s on 16 vCPUs (AMD EPYC)."]}}